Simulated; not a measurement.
{"formula": "Nb2Pd3", "space_group": "I4/mmm", "property": "orbital make-up of the electronic states", "method": {"name": "r²SCAN, with Löwdin's projections of the states", "program": "our DFT code", "known_error": "In our tests on 61 crystals, our DFT code and VASP agreed within 0.05 eV on a centre and 1 point on a share nine times in ten, but another choice of orbitals often changes a share by 10 to 60% of itself, and typically moves a centre by 0.1 eV, or by 0.3 for an early metal's d and 0.7 for a metal's p."}, "notes": ["Our DFT code projects the states on free atoms' orbitals, made orthogonal by Löwdin's method, and our own script averages over energy, so counts and shares are approximate.", "A shell's centre is the mean energy of the middle 80% of its filled states, over all its element's atoms, and its marks are the means around their 10% and 90% points. Its count includes its share of the bonds, so a formally empty shell has one too.", "Energies are from the Fermi level, and states are counted down to −12 eV, or −17 for Nb 4d. A shell may have gaps between its marks, so its centre is a mean and needn't be a level. Weight in a distant band can pull a mark far out, and the centre too.", "Densities of states are of both spins, and are converged to about 5%, except beside narrow peaks and in dips. Those at the Fermi level are averaged over about 0.1 eV, so beside a steep edge they take in its tail.", "The rest of the states lies in shells that aren't named, such as most elements' outer s, or in no orbital, as between the atoms. Most metals' empty p shells aren't projected on, so their neighbours' counts and shares take in part of that weight."], "structure": {"cell": {"a": 2.817, "c": 20.025}, "sites": [["Nb", "4e", 0, 0, 0.3983], ["Pd", "2a", 0, 0, 0], ["Pd", "4e", 0, 0, 0.1992]], "relaxed_in": "r²SCAN", "starting_structure": "a calculated one from the Alexandria database"}, "values": {"filled_shells": {"Nb 4d": {"electrons_per_atom": 4.1, "centre_eV": -2.33, "lower_mark_eV": -5.0, "upper_mark_eV": -0.4}, "Pd 4d": {"electrons_per_atom": 9.2, "centre_eV": -3.41, "lower_mark_eV": -5.0, "upper_mark_eV": -1.4}}, "states_at_the_fermi_level_per_eV_per_atom": 0.62, "mean_states_per_eV_per_atom_in_ranges_from_the_fermi_level": {"−1.5 to 0 eV": 0.95, "−0.3 to 0 eV": 0.77, "0 to 0.3 eV": 0.61, "0 to 1.5 eV": 0.68}, "shares_at_the_fermi_level_percent": {"Nb 4d": 59, "Pd 4d": 30, "the rest": 11}, "states_at_the_fermi_level_per_eV_per_atom_of_its_element": {"Nb 4d": 0.9, "Pd 4d": 0.31}}, "ground_state": {"method": "r²SCAN", "program": "our DFT code", "energy_above_hull_meV_per_atom": 76, "magnetic_order": "none"}, "notes_on_the_results": {"notes": ["Within 1.5 eV of the Fermi level the density of states, per eV and atom and averaged over about 0.1 eV, is highest (1.33) at −1.05 eV. Within 1.5 eV of the Fermi level it is lowest (0.61) at +0.15 eV."]}, "run_times": {"this_property": ["Our DFT code, r²SCAN single point with density of states (5 atoms, 13×13×13 k-mesh, 23×23×23 k-mesh for the density of states): 15 s on 16 vCPUs (AMD EPYC)."]}}